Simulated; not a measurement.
{"title": "A matched pair for the selective deposition of HfO₂: Hf(NMe₂)₄, with SiMe₃(NHSiMe₃) as the inhibitor, on Ru(0001) and on HfO₂", "precursor": "Hf(NMe₂)₄ [tetrakis(dimethylamido)hafnium]", "inhibitor": "SiMe₃(NHSiMe₃) [hexamethyldisilazane]", "co-reactant": "H₂O [water]", "series": ["Selective deposition: Hf(NMe₂)₄ [tetrakis(dimethylamido)hafnium], after each inhibitor, on two surfaces. The first is bare Ru(0001), and the second is amorphous HfO₂ with 6.7 OH per nm²"], "method": "Plane-wave PAW DFT, on periodic slabs. Learned potentials quenched any glass and proposed the poses and paths, and r²SCAN+rVV10 refined the lowest, so it gives the structures, bond lengths and charges. The other functionals' energies are single points on those structures, with hybrids only where the slab has a gap. A lower pose or path may exist, and only a few sorts of first reaction were searched. On a layer those were up to three sorts at what is left of the surface, and one attack on the inhibitor.", "known_errors": "Such calculations failed our test of whether they predict a measured selectivity. A kinetic rule, which we fixed beforehand, turned their energies into a call of growth on one surface, on the other, or with no selectivity. It was right for 22 of 50 published cases (44%), where always saying “no selectivity” is right for 25. Of the 25 selective cases it got 6 and had 3 backwards, and it called 9 of the other 25 selective. Where all the functionals agreed it was right for 19 of 38. On 24 further cases it got 11, as does that same guess. This tests the slabs, the energies and that rule together, and says nothing of any one energy's accuracy. The simpler comparisons of rates that are given here weren't tested themselves, and neither they nor the methods' agreement should be read as a forecast of whether or where a film grows. Each surface is one small, ideal patch, which is taken to stay as it is. A rate is that of the most reactive site that was found, however scarce, so a face with few such sites can seem as reactive as one with many. Steps, grain boundaries, dirt, later reactions, the precursor's decomposition in the gas and the growth of nuclei are left out, so a ratio of first steps' rates isn't a film's selectivity. This method's transition states missed our check against measurements: r²SCAN+rVV10 put 18 of 19, mostly of small molecules on silicon and metals, lower against the gas than experiments do, and was off by 0.38 eV on average (76% of their mean size, or 3.7 decades in a rate at 250 °C), and rev-vdW-DF2 by 0.30 eV (59%). A second check judged r²SCAN+rVV10's mean errors by pass marks that we fixed beforehand. Its measurements are mostly of small molecules, and its desorptions mostly of weakly bound ones, near 200 K. The 55 free-energy barriers to desorption from metals were 22% off, mostly too high, which passes, but is no better than guessing one value for all (rev-vdW-DF2 was 30% off, mostly too low, and misses). Without Au and Ag r²SCAN+rVV10's error is 32%, which would miss. The 31 on bare oxides and graphite were 18% off, which passes (rev-vdW-DF2 was 29% off, and misses). The 20 prefactors of desorption were 1.5 decades off, mostly too high, which only just passes, but is no better than guessing one value for all. The 16 free-energy barriers to a first reaction on metals were 26% off, mostly too low, which misses (rev-vdW-DF2 was 26% off, mostly too low, and misses). The 14 free-energy barriers to a layer's decomposition on metals were 51% off, mostly too high, which misses, and is no better than guessing one value for all (rev-vdW-DF2 was 50% off, and misses). The worst was four times too high, in a perfect layer that left its fragments no free site, and 3 more layers gave no value. The 10 chances that a precursor reacts at a collision were 4.2 decades off, too high in 8, which misses, and is no better than guessing one value for all (rev-vdW-DF2 was 4.0 decades off, too high in 8, and misses). About half of those references are our estimates from the dose that saturates a face, whereas the calculation is for its best site. The 12 chances that H₂ or CH₄ reacts at a collision with a metal were 1.6 decades off, too high in 12, which passes (rev-vdW-DF2 was 1.0 decades off, too high in 10, and passes). The 43 full layers' densities were 27% off, which misses. On metals the outcome was right for 42 of 43 molecules that react on heating, and 18 of 27 that leave whole, which misses. Another 5 of its slowest cases hadn't ended. No rate was checked for a precursor of Mo, Ru or Hf, on a native oxide, or for any precursor on a layer.", "definitions": "Energies are electronic ones, in eV, with no zero-point term. A binding energy, a top and a reaction energy count from the surface and the molecule apart, and are negative where they lie lower. A reaction's top is its highest saddle, or what stands in for one, and its products may lie higher still. Its barrier is that top above the whole molecule's bound state, as it's given. No barrier was searched between that state and the gas or a path's start, so the desorption barrier is taken as the binding's size. A reaction's values are those of the site where its path was followed, and its product may lie lower at another. A table of the fastest reaction's rates takes each method's own fastest at each temperature. But on a layer each reaction's way in from the gas was followed too, and gives the top where it's the harder step. A layer's loss counts from the intact layer, with any co-reactant apart. It's that of one of the better-held molecules, so a weaker one may go sooner, and the last ones later. A method that has no value for it is given r²SCAN+rVV10's in the fates. Those and the uptakes are a freshly dosed layer's, before any co-reactant. A star marks what is bound to the surface, and ·H a molecule or ligand that has taken up a hydrogen.", "rates": {"about": "Rates are by transition-state theory, from each named method's energies on r²SCAN+rVV10's structures, with a value for each temperature. The spread is the range of the methods' logarithms. rev-vdW-DF2 and optB88-vdW are close kin, so their agreement shows little. Gases are ideal, with their translation, rigid rotation, symmetry number and spin. Calculated vibrations are r²SCAN+rVV10's harmonic ones, of the whole molecule and of the surface's light atoms that it engages. A small imaginary one counts as real, and any under 50 cm⁻¹ is raised to that. Estimated vibrations come from a rule of ours, which turns a gas's rigid motions into soft vibrations and is fitted to calculated ones, so their prefactors are only typical ones. On 919 calculated states, most of them outside that fit, it misses the free energy's thermal part by 12% on average (about 13-fold in a rate at 280 °C), and by far more with bulky ligands, so it's shifted to match a like calculated state where there is one. For a bulky precursor that is bonded or reacting on an insulator's layer, that shift instead comes from fits of ours to how tightly its structure is held, made on about 4,000 calculated states. With each face left out in turn, they miss those states' thermal part by 5% on average (about threefold in a rate at 250 °C). They're less sure in the most crowded states, and at a top that is no saddle. On a conductor's layer the same fits are used, and are less sure, since they were made on insulators. They're corrected there by half of their mean miss on the clean face, for that precursor or else for others. Every site is taken to cover 0.2 nm², to match the calculated one, to ignore its neighbours and to trap each molecule that strikes it while it's empty. Desorption follows from that by detailed balance. “At once” marks a constant over kT/h, about 10¹³ s⁻¹, where this theory fails and no spread is given. A reaction's rate is how fast an unreacted site is converted for good, if that were its only reaction. A product can fall back until its by-product leaves, or until a further step uses it up, which is assumed to take a second. Only the time that a site spends unreacted is counted, so a rate can exceed that step's. A layer's group that leaves as a molecule counts as lost only once it's in the gas. An H atom that splits off an arriving molecule on a metal is assumed not to return. The rate includes the wait for a molecule, so it can't exceed the collisions, and methods that all reach that limit may still differ on the barrier. Tunnelling, other conformers and a weakly bound molecule's free gliding are left out, so the spread isn't the whole error. These are single steps on an ideal face, and not rates of growth.", "celsius": [150, 250, 350], "pressures_Pa": {"precursor": 10, "inhibitor": 100, "co-reactant": 100}}, "surfaces": {"Ru(0001)": {"is": "bare Ru(0001)", "work_function_eV": {"r²SCAN+rVV10": 5.15}}, "HfO₂": {"is": "amorphous HfO₂ with 6.7 OH per nm²", "note": "This is one patch of 1.2 nm² of one glass, whose sites differ from each other and from other patches'.", "slab's_band_edges_from_the_vacuum_eV": {"r²SCAN+rVV10": {"highest_filled": -5.69, "lowest_empty": -1.4}, "HSE06-D3(BJ)": {"highest_filled": -6.39, "lowest_empty": -1.07}}}}, "precursor_on_the_clean_surfaces": {"Ru(0001)": {"cell": "1.01 nm², 64 atoms before the gas, 3×3 k-points and 510 eV", "doubts": ["Some of these results are doubtful; see the notes after them."], "whole_molecule": {"held_by": "3 bonds between its Hf and the face's Ru and 3 bonds between its N and the face's Ru", "shortest_distances_Å": {"its Hf to the face's Ru": 2.85, "its N to the face's Ru": 2.22}, "its_most_stretched_bond": "Hf–N, by 5%", "bader_charge_of_the_bound_molecule_e": 0.01, "binding_energy_eV": {"r²SCAN+rVV10": -4.0, "rev-vdW-DF2": -3.24, "optB88-vdW": -3.21, "spread": "0.79 eV (20%)"}, "vibrations": "calculated", "desorption": {"log10_rate_constant_per_second": {"r²SCAN+rVV10": [-23.9, -14.8, -8.6], "rev-vdW-DF2": [-14.8, -7.4, -2.5], "optB88-vdW": [-14.5, -7.2, -2.3], "spread": [9.4, 7.6, 6.3]}}}, "fastest_reaction_by_r²SCAN+rVV10_at_250_C": {"equation": "Hf(NMe₂)₄ → C₈H₂₃HfN₄* + H*, by C–H scission", "doubts": ["Some of these results are doubtful; see the notes after them."], "sort": "scission of one of its C–H bonds", "lengths_at_its_top_Å": {"C–H, parting": 1.52}, "bader_charge_of_the_gas's_atoms_at_its_end_e": -0.48, "reaction_energy_eV": {"r²SCAN+rVV10": -4.51, "rev-vdW-DF2": -3.7, "optB88-vdW": -3.55, "spread": "0.96 eV (21%)"}, "vibrations": "calculated", "notes_on_the_results": {"doubts": ["On its path the molecule comes near its periodic image, so the values include that contact."]}}, "other_reactions": [{"equation": "Hf(NMe₂)₄ → Hf(NMe₂)₃* + NMe₂*", "doubts": ["Some of these results are doubtful; see the notes after them."], "r²SCAN+rVV10": {"reaction_energy_eV": -3.94}, "notes_on_the_results": {"doubts": ["At 250 °C its product mostly falls back.", "On its path the molecule comes near its periodic image, so the values include that contact."]}}], "notes_on_the_results": {"doubts": ["The bound molecule comes within 2.8 Å of its periodic image, so its energy includes that contact."]}}, "HfO₂": {"cell": "1.19 nm², 105 atoms before the gas, 1×1 k-points and 540 eV", "doubts": ["Some of these results are doubtful; see the notes after them."], "whole_molecule": {"held_by": "1 bond between its Hf and the face's O, 1 bond between its N and the face's Hf and 1 hydrogen bond between its N and the face's H", "shortest_distances_Å": {"its Hf to the face's O": 2.13, "its N to the face's Hf": 2.33, "its N to the face's H": 1.88}, "its_most_stretched_bond": "Hf–N, by 11%", "bader_charge_of_the_bound_molecule_e": 0.07, "binding_energy_eV": {"r²SCAN+rVV10": -2.19, "rev-vdW-DF2": -1.83, "optB88-vdW": -2.14, "HSE06-D3(BJ)": -2.18, "ωB97M-V": -2.24, "spread": "0.41 eV (19%)"}, "vibrations": "calculated", "desorption": {"log10_rate_constant_per_second": {"r²SCAN+rVV10": [-2.5, 2.2, 5.5], "rev-vdW-DF2": [1.7, 5.7, 8.3], "optB88-vdW": [-1.9, 2.7, 5.9], "HSE06-D3(BJ)": [-2.4, 2.3, 5.5], "ωB97M-V": [-3.2, 1.7, 5.0], "spread": [4.9, 4.0, 3.3]}}}, "fastest_reaction_by_r²SCAN+rVV10_at_250_C": {"equation": "O–H* + Hf(NMe₂)₄ → O–Hf(NMe₂)₃* + HNMe₂", "doubts": ["Some of these results are doubtful; see the notes after them."], "sort": "exchange of its NMe₂ with the face's O–H", "lengths_at_its_top_Å": {"O–H, parting": 1.1, "H–N, forming": 1.5, "Hf–O, forming": 2.56}, "desorption_barrier_of_the_by_product_eV": {"r²SCAN+rVV10": 1.08, "rev-vdW-DF2": 0.94, "optB88-vdW": 1.08, "HSE06-D3(BJ)": 0.92, "ωB97M-V": 1.17, "spread": "0.25 eV (23%)"}, "vibrations": "calculated and estimated", "notes_on_the_results": {"doubts": ["Another proposed path, which might be lower, came to nothing in DFT."]}}, "other_reactions": [{"equation": "Hf(NMe₂)₄ → HfC₈H₂₄N₄(H)*, with what it took from the face in brackets", "no_result": "DFT followed it, but its top, its product or its rate was unsound, so its values are left out. As calculated it wasn't clearly faster than those that are given, though it might be."}, {"equation": "Hf(NMe₂)₄ → Hf(NMe₂)₃* + NMe₂*", "no_result": "DFT followed it, but its top, its product or its rate was unsound, so its values are left out. As calculated it wasn't clearly faster than those that are given, though it might be."}], "notes_on_the_results": {"doubts": ["The face has rearranged under the bound molecule, in that 1 of its Hf–O bonds parted. The binding includes that, and no barrier to it was searched for."]}}}, "inhibitor_on_the_clean_surfaces": {"Ru(0001)": {"cell": "1.01 nm², 64 atoms before the gas, 3×3 k-points and 510 eV", "whole_molecule": {"held_by": "no bond or hydrogen bond, going by distances", "shortest_distances_Å": {"its H to the face's Ru": 2.01}, "bader_charge_of_the_bound_molecule_e": 0.0, "binding_energy_eV": {"r²SCAN+rVV10": -1.06, "rev-vdW-DF2": -0.76, "optB88-vdW": -0.88, "spread": "0.30 eV (28%)"}, "vibrations": "calculated", "desorption": {"log10_prefactor_per_second_at_250_C": 17.5, "log10_rate_constant_per_second": {"r²SCAN+rVV10": [5.1, 7.5, 9.1], "rev-vdW-DF2": [8.8, 10.5, 11.6], "optB88-vdW": [7.3, 9.3, 10.6], "spread": [3.7, 3.0, 2.5]}}}, "fastest_reaction_by_r²SCAN+rVV10_at_250_C": {"equation": "SiMe₃(NHSiMe₃) → C₆H₁₈NSi₂* + H*, by C–H scission", "doubts": ["Some of these results are doubtful; see the notes after them."], "sort": "scission of one of its C–H bonds", "lengths_at_its_top_Å": {"C–H, parting": 1.45}, "bader_charge_of_the_gas's_atoms_at_its_end_e": -0.63, "reaction_energy_eV": {"r²SCAN+rVV10": -2.06, "rev-vdW-DF2": -1.61, "optB88-vdW": -1.5, "spread": "0.56 eV (27%)"}, "vibrations": "calculated and estimated", "log10_prefactor_per_second_at_250_C": 10.6, "notes_on_the_results": {"doubts": ["Its reaction energy is that of a lower form of the product, to which no way was calculated."]}}, "other_reactions": [{"equation": "SiMe₃(NHSiMe₃) → SiMe₃* + NHSiMe₃*", "doubts": ["Some of these results are doubtful; see the notes after them."], "r²SCAN+rVV10": {"reaction_energy_eV": -2.01}, "notes_on_the_results": {"doubts": ["Its top is a constrained structure, and no saddle.", "On its path the molecule comes near its periodic image, so the values include that contact."]}}, {"equation": "SiMe₃(NHSiMe₃) → Si₂C₅H₁₆N* + CH₃*", "doubts": ["Some of these results are doubtful; see the notes after them."], "r²SCAN+rVV10": {"reaction_energy_eV": -2.57}, "notes_on_the_results": {"doubts": ["Its reaction energy is that of a lower form of the product, to which no way was calculated."]}}, {"equation": "SiMe₃(NHSiMe₃) → hmds* + H*, by N–H scission", "doubts": ["Some of these results are doubtful; see the notes after them."], "r²SCAN+rVV10": {"reaction_energy_eV": -1.14}, "notes_on_the_results": {"doubts": ["Its reaction energy is that of a lower form of the product, to which no way was calculated."]}}]}, "HfO₂": {"cell": "1.19 nm², 105 atoms before the gas, 1×1 k-points and 540 eV", "whole_molecule": {"held_by": "1 hydrogen bond between its N and the face's H and 1 hydrogen bond between its H and the face's O", "shortest_distances_Å": {"its N to the face's H": 1.89, "its H to the face's O": 2.29}, "bader_charge_of_the_bound_molecule_e": 0.04, "binding_energy_eV": {"r²SCAN+rVV10": -1.11, "rev-vdW-DF2": -0.93, "optB88-vdW": -1.21, "HSE06-D3(BJ)": -1.33, "ωB97M-V": -1.14, "spread": "0.40 eV (36%)"}, "vibrations": "calculated", "desorption": {"log10_prefactor_per_second_at_250_C": 19.0, "log10_rate_constant_per_second": {"r²SCAN+rVV10": [7.0, 9.3, 10.8], "rev-vdW-DF2": [9.1, 11.0, 12.3], "optB88-vdW": [5.7, 8.3, 10.0], "HSE06-D3(BJ)": [4.4, 7.2, 9.1], "ωB97M-V": [6.6, 9.0, 10.6], "spread": [4.7, 3.8, 3.2]}}}, "fastest_reaction_by_r²SCAN+rVV10_at_250_C": {"equation": "O–H* + SiMe₃(NHSiMe₃) → O–SiMe₃* + SiMe₃(NH₂)", "doubts": ["Some of these results are doubtful; see the notes after them."], "sort": "exchange of its NHSiMe₃ with the face's O–H", "lengths_at_its_top_Å": {"O–H, parting": 1.95, "H–N, forming": 1.03, "Si–O, forming": 2.33}, "desorption_barrier_of_the_by_product_eV": {"r²SCAN+rVV10": 0.96, "rev-vdW-DF2": 0.79, "optB88-vdW": 1.04, "HSE06-D3(BJ)": 1.11, "ωB97M-V": 1.03, "spread": "0.32 eV (33%)"}, "vibrations": "calculated", "log10_prefactor_per_second_at_250_C": 11.5, "notes_on_the_results": {"doubts": ["Another proposed path, which might be lower, came to nothing in DFT."]}}, "other_reactions": [{"equation": "SiMe₃(NHSiMe₃) → SiMe₃* + NHSiMe₃*, with one of the face's OH pulled off it and onto the Si, so that the unit has no bond to the face", "doubts": ["Some of these results are doubtful; see the notes after them."], "r²SCAN+rVV10": {"reaction_energy_eV": -0.89}, "notes_on_the_results": {"doubts": ["At 250 °C its product mostly falls back.", "Its product is a neutral SiC₃H₁₀O with no bond to the face, which could desorb. That wasn't calculated, so its rate isn't that of anything's staying, and leaves out any escape before that product falls back."]}}, {"equation": "OH* + SiMe₃(NHSiMe₃) → hmds* + H₂O", "doubts": ["Some of these results are doubtful; see the notes after them."], "r²SCAN+rVV10": {"the_same_with_the_product_settled_to_a_lower_form_which_the_rates_do_not_use_eV": 0.46}, "notes_on_the_results": {"doubts": ["Its rate has the by-product leave before the product takes its settled form. If the two go together, the reaction may last more readily than its rate says, by up to 3.0 decades in r²SCAN+rVV10 at 250 °C."]}}]}}, "inhibitor_layers": {"Ru(0001)": {"form": "a layer of Si₂C₆H₁₈N from SiMe₃(NHSiMe₃), held by C–Ru and N–Ru bonds (SiMe₃(NHSiMe₃) → Si₂C₆H₁₈N* + ½ H₂)", "doubts": ["Some of these results are doubtful; see the notes after them."], "molecules_in_the_cell": 3, "molecules_per_nm2": 1.9, "height_Å": 6.5, "bonds_to_the_face": {"Si–Ru": {"for_each_molecule": 0.3, "mean_Å": 3.03}, "C–Ru": {"for_each_molecule": 3.0, "mean_Å": 2.27}, "N–Ru": {"for_each_molecule": 0.3, "mean_Å": 2.41}}, "share_of_the_face_hidden_from_above": 0.91, "widest_opening_from_above_Å": 1.9, "widest_opening_with_one_missing_Å": 4.9, "energy_of_adding_the_first_eV": {"r²SCAN+rVV10": -1.51, "rev-vdW-DF2": -1.16, "optB88-vdW": -1.1, "spread": "0.41 eV (27%)"}, "loss_by_heat": {"equation": "C₆H₁₈NSi₂* → CH₂* + C₅H₁₆NSi₂*", "doubts": ["Only the scission of one of each molecule's Si–C bonds was searched. Its other bonds may part far sooner.", "Some of these results are doubtful; see the notes after them."], "reaction_energy_eV": {"r²SCAN+rVV10": -0.32, "rev-vdW-DF2": -0.28, "optB88-vdW": -0.18, "spread": "0.14 eV (44%)"}, "vibrations": "calculated and estimated", "log10_rate_of_crossing_its_top_per_molecule_per_second": {"r²SCAN+rVV10": [11.3, 11.6, 11.8], "rev-vdW-DF2": [11.4, 11.7, 11.9], "optB88-vdW": [10.6, 11.1, 11.4], "spread": [0.8, 0.6, 0.5]}, "notes_on_the_results": {"doubts": ["By r²SCAN+rVV10 at 250 °C its product mostly falls back, so its rate of crossing is an upper limit on its decomposing by this path.", "In C₆H₁₈NSi₂* → CH₂* + C₅H₁₆NSi₂* nothing was followed to the gas. Its products lie where the path ended, which may be far above their lowest places. So the molecule may decompose nearly as fast as it crosses that top."]}}, "loss_by_H₂O": {"equation": "C₆H₁₈NSi₂* + H₂O → SiMe₃(NHSiMe₃) + OH*", "doubts": ["Some of these results are doubtful; see the notes after them."], "reaction_energy_with_the_by_product_in_the_gas_eV": {"r²SCAN+rVV10": 0.75, "rev-vdW-DF2": 0.63, "optB88-vdW": 0.74, "spread": "0.12 eV (16%)"}, "vibrations": "calculated", "log10_rate_per_molecule_per_second": {"r²SCAN+rVV10": [-2.7, 0.4, 0.8], "rev-vdW-DF2": [-1.8, -1.1, -0.5], "optB88-vdW": [-1.1, -0.5, 0.0], "spread": [1.6, 1.5, 1.3]}, "notes_on_the_results": {"doubts": ["The layer is crowded, in that its weakest molecule gains 0.3 eV less than a lone one in r²SCAN+rVV10. Any one molecule's loss can relieve that, so a fast loss may only thin the layer."]}}, "notes_on_the_results": {"doubts": ["The program warned of the cell with 4 molecules (density in vacuum)."]}}, "HfO₂": {"height_Å": 3.5, "bonds_to_the_face": {"Si–O": {"for_each_molecule": 1.0, "mean_Å": 1.66}}, "share_of_the_face_hidden_from_above": 0.76, "widest_opening_from_above_Å": 3.6, "widest_opening_with_one_missing_Å": 5.0, "face's_protons_left_in_the_cell": {"O–H": 5}, "energy_of_adding_the_first_eV": {"r²SCAN+rVV10": -0.84, "rev-vdW-DF2": -0.74, "optB88-vdW": -0.84, "HSE06-D3(BJ)": -0.87, "ωB97M-V": -0.84, "spread": "0.13 eV (15%)"}, "loss_by_heat": {"equation": "C₃H₉OSi* + H* → C₃H₁₀OSi", "note": "In r²SCAN+rVV10 its top is crossed far faster than this, and the rate is set by the escape of what leaves.", "reaction_energy_with_the_by_product_adsorbed_eV": {"r²SCAN+rVV10": 0.79, "rev-vdW-DF2": 0.72, "optB88-vdW": 0.72, "HSE06-D3(BJ)": 0.78, "ωB97M-V": 0.82, "spread": "0.10 eV (13%)"}, "reaction_energy_with_the_by_product_in_the_gas_eV": {"r²SCAN+rVV10": 2.28, "rev-vdW-DF2": 2.01, "optB88-vdW": 2.25, "HSE06-D3(BJ)": 2.31, "ωB97M-V": 2.36, "spread": "0.35 eV (15%)"}, "vibrations": "calculated", "log10_rate_per_molecule_per_second": {"r²SCAN+rVV10": [-7.8, -2.9, 0.4], "rev-vdW-DF2": [-4.7, -0.4, 2.6], "optB88-vdW": [-7.5, -2.6, 0.7], "HSE06-D3(BJ)": [-8.2, -3.2, 0.2], "ωB97M-V": [-8.8, -3.7, -0.2], "spread": [4.1, 3.3, 2.8]}}, "loss_by_H₂O": {"equation": "C₃H₉OSi* + H₂O → C₃H₁₀OSi + OH*", "reaction_energy_with_the_by_product_in_the_gas_eV": {"r²SCAN+rVV10": 0.47, "rev-vdW-DF2": 0.45, "optB88-vdW": 0.59, "HSE06-D3(BJ)": 0.62, "ωB97M-V": 0.55, "spread": "0.17 eV (36%)"}, "vibrations": "calculated", "log10_rate_per_molecule_per_second": {"r²SCAN+rVV10": [0.6, 1.0, 1.1], "rev-vdW-DF2": [0.1, 0.3, 0.5], "optB88-vdW": [0.1, 0.5, 0.6], "HSE06-D3(BJ)": [-0.7, -0.3, 0.0], "ωB97M-V": [-0.4, 0.2, 0.4], "spread": [1.3, 1.3, 1.1]}}, "notes_on_the_results": {"doubts": ["By r²SCAN+rVV10 this form wouldn't be taken up in 100 s at 100 Pa and then stay for a second, between 100 and 300 °C, so the layer may not form."]}}}, "precursor_on_a_full_layer": {"HfO₂": {"note": "These take the layer as given, though r²SCAN+rVV10 doesn't show it to stay at 150 or 250 or 350 °C.", "cell": "1.19 nm², with 141 atoms in the slab and its layer, 1×1 k-points and a cutoff of 540 eV", "not_searched": ["The clean face's reaction Hf(NMe₂)₄ → Hf(NMe₂)₃* + NMe₂* wasn't searched here."], "whole_molecule": {"held_by": "no bond or hydrogen bond, going by distances", "shortest_distances_Å": {"its H to the face's H": 2.01}, "height_of_its_Hf_above_the_undisturbed_layer's_highest_heavy_atom_Å": 1.1, "bader_charge_of_the_bound_molecule_e": 0.01, "binding_energy_eV": {"r²SCAN+rVV10": -0.81, "rev-vdW-DF2": -0.69, "optB88-vdW": -1.07, "HSE06-D3(BJ)": -0.92, "ωB97M-V": -0.92, "spread": "0.38 eV (47%)"}, "vibrations": "estimated", "desorption": {"log10_prefactor_per_second_at_250_C": 19.1, "log10_rate_constant_per_second": {"r²SCAN+rVV10": [10.7, 12.4, "at once"], "rev-vdW-DF2": [12.3, "at once", "at once"], "optB88-vdW": [7.6, 9.8, 11.3], "HSE06-D3(BJ)": [9.4, 11.3, 12.5], "ωB97M-V": [9.5, 11.3, 12.6], "spread": [4.7, null, null]}}}, "fastest_reaction_by_r²SCAN+rVV10_at_250_C": {"equation": "Hf(NMe₂)₄ → HfC₈H₂₄N₄(H)*, with what it took from the face in brackets", "doubts": ["Some of these results are doubtful; see the notes after them."], "sort": "a reaction in which the face's O–H bond parts", "lengths_at_its_top_Å": {"O–H, parting": 1.21, "N–H, forming": 1.32}, "vibrations": "calculated and estimated", "log10_prefactor_per_second_at_250_C": 10.8, "notes_on_the_results": {"doubts": ["By r²SCAN+rVV10 at 250 °C its product mostly falls back, so its rate rests on the assumed further step, and would be higher if that is quicker.", "Its product has a HfC₈H₂₅N₄ with no bond to the face or the layer. Whether that would stay wasn't calculated."]}}, "other_reactions": [{"equation": "O–H* + Hf(NMe₂)₄ → O–Hf(NMe₂)₃* + HNMe₂", "doubts": ["Some of these results are doubtful; see the notes after them."], "notes_on_the_results": {"doubts": ["The search drew one of the face's own O atoms 2.2 Å up in the products, and the energies include that. No barrier to that was calculated.", "Other bonds changed too, or an inhibitor was pushed up, and the energies include that."]}}, {"equation": "O–[C₃H₉Si]* + Hf(NMe₂)₄ → O–Hf(NMe₂)₃* + [C₃H₉Si]NMe₂, where the inhibitor's group is in square brackets", "doubts": ["Some of these results are doubtful; see the notes after them."], "notes_on_the_results": {"doubts": ["Its saddle wasn't followed down to the reactants and the products.", "Other bonds changed too, or an inhibitor was pushed up, and the energies include that."]}}]}}, "comparison": {"about": "These are calculated steps on ideal slabs, and no forecast of whether or where a film grows, even where the methods agree. A rule that we built on such steps called 22 of 50 published cases of selective deposition rightly (44%), where always saying “no selectivity” gets 25. What follows comes from the same states as the rates above. The precursor's uptake is how often an empty site gains it for at least a second. Where the bound molecule stays that long, every collision is assumed to count, less any that a calculated saddle before that state turns back. Otherwise it's the collisions times the chance of its likeliest reaction that leaves its central atom there. It has a range where a product can fall back or carry that atom off, or where the whole molecule, if it ignored its neighbours, would fill most sites but leaves within a second, as the further step that uses that state up takes a second or no time. Where r²SCAN+rVV10 has a by-product leave within that second, its calculated exit is the further step, and gives no range. By our own criterion the inhibitor stays where a lone molecule takes the layer's form within 100 s at 100 Pa, and then can't return to the gas within a second. A form that loses an H to a metal, or an acidic one to a bare metallic nitride's N or a metal's adsorbed O (whose hop to the metal is assumed), stays instead unless it's over 0.2 eV uphill in free energy, with that H adsorbed or gone as H₂ at 0.1 Pa, and always where we lack the H's energy. The layer is then taken to be complete, unless heat removes one of its molecules, or takes one over the top of a scission on a metal (other than a β hydrogen's), within a second, which may only thin it, and the precursor then has no rate. Nor has it where a form that wouldn't last crosses such a top, or loses one of two fragments other than H, sooner than it returns to the gas. Otherwise, where no form stays the surface is taken to be clean, though a few molecules may still break there, and where only another form does, whose layer wasn't calculated, the precursor has no rate. A layer is full by our own cut-off on what a further molecule gains, and a missing molecule's site is as it was before the inhibitor came. Further bonds, cross-links and reactions of a molecule's leftover ligands are left out, and only a few sorts of loss were searched. A form that has given off a by-product is assumed not to return, though on a hydroxylated oxide it might, by taking a neighbouring OH's proton.", "the_inhibitor's_fate": {"Ru(0001)": {"note": "These leave out a possible way of decomposing, which wasn't searched.", "r²SCAN+rVV10": ["thins or decomposes", "thins or decomposes", "thins or decomposes"], "rev-vdW-DF2": ["thins or decomposes", "thins or decomposes", "thins or decomposes"], "optB88-vdW": ["thins or decomposes", "thins or decomposes", "thins or decomposes"]}, "HfO₂": {"r²SCAN+rVV10": ["reacts too slowly to stay", "reacts too slowly to stay", "reacts too slowly to stay"], "rev-vdW-DF2": ["reacts too slowly to stay", "reacts too slowly to stay", "reacts too slowly to stay"], "optB88-vdW": ["stays", "stays", "thins or decomposes"], "HSE06-D3(BJ)": ["stays", "stays", "thins or decomposes"], "ωB97M-V": ["stays", "reacts too slowly to stay", "reacts too slowly to stay"]}}, "log10_of_the_precursor's_uptake_on_Ru(0001)_over_that_on_HfO₂": {"without the inhibitor": {"r²SCAN+rVV10": [0.0, 0.0, 0.0], "rev-vdW-DF2": [0.0, 0.0, 0.2], "optB88-vdW": [0.0, 0.0, 0.0], "spread": [0.0, 0.0, 0.2]}}, "at_250_C": {"the inhibitor": "By r²SCAN+rVV10, on Ru(0001) the inhibitor thins or decomposes, and on HfO₂ it reacts too slowly to stay. On Ru(0001) heat breaks up a better-held molecule of the layer in very roughly 10^-12 s (C₆H₁₈NSi₂* → CH₂* + C₅H₁₆NSi₂*, -0.3 eV), though its fragments may rejoin. What that leaves can differ from the calculated gap. On Ru(0001) H₂O removes a better-held molecule of the layer in about 10^0 s (C₆H₁₈NSi₂* + H₂O → SiMe₃(NHSiMe₃) + OH*, +0.7 eV), which may only thin it, as it's crowded. What that leaves can differ from the calculated gap. On HfO₂ the inhibitor would react in about 10^2.5 s, so a longer dose or a slightly lower barrier would leave some of it. By optB88-vdW and HSE06-D3(BJ), on HfO₂ it stays.", "without the inhibitor": "By r²SCAN+rVV10, on Ru(0001) the precursor binds by 4.0 eV and stays, and is assumed to be taken up at every collision, which is an upper limit, as any barrier on its way in is left out. On HfO₂ the precursor is taken up by reacting (O–H* + Hf(NMe₂)₄ → O–Hf(NMe₂)₃* + HNMe₂), at about 10^4 s⁻¹. Its calculated uptake is within tenfold on the two by all 3 methods. It's over 1 s⁻¹ on both by all 3 methods."}}, "run_times": {"about": "Measured hours of all the calculations that this pair draws on, most of which other records share. A card is a GPU.", "programs": ["dft", "dft", "PET-MAD-S 1.6.0", "simple-dftd3 1.7"], "r²SCAN+rVV10": {"core_hours": 2553.97}, "rev-vdW-DF2": {"core_hours": 274.38}, "optB88-vdW": {"core_hours": 217.65}, "HSE06-D3(BJ)": {"core_hours": 39.99, "card_hours": 0.36}, "ωB97M-V": {"core_hours": 175.38, "card_hours": 0.75}, "searches, and other runs": {"core_hours": 907.77, "card_hours": 0.43}}}